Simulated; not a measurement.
{"material": "amorphous SiO₂/largely crystalline HfO₂ with an oxide layer of 75% Ac and 25% Sr", "family": "dipole layers between amorphous silica and largely crystalline hafnia", "design": {"dopant": "Ac", "codopant": "Sr", "share": 25}, "added_cations_1e14_per_cm2": {"Ac": 5.44, "Sr": 1.81}, "method": "Learned potentials made this structure. NEP89 quenched the two films, and PET-MAD relaxed them, and then, with every mass set to 25 u, melted the middle of the stack at 5000 K, held it at 3200 K for 4.5 ps, cooled it to 1400 K in 9 ps and then to 100 K, and relaxed it. r²SCAN at 500 eV (PAW, Γ point, dipole correction) then relaxed it for up to 12 steps, towards 0.12 eV/Å. Atoms tagged 0 stayed where the potentials put them, and those tagged 2 moved as one body. The undoped stacks' and crystalline oxides' values were calculated beforehand in the DFT code, with the same PAW files. A threshold shift is the vacuum step of a blank, which is the same stack with a layer of HfO₂, less this stack's.", "check_against_measurements": "This method missed its check: for six elements, differences between mean shifts were 0.32 V off, where 0.25 was allowed and predicting no change gives 0.44. That supports a large change's direction, and not its size. The other quantities are unchecked. No measured shift was compared for Ac. Measured with Sr alone, in other stacks: the most negative of five caps of unknown dose (Kirsch et al., Applied Physics Letters, 2008), whose shifts were 0.25 to 0.6 V in size (Sivasubramani et al., VLSI Symposium 2007).", "limits": "There is no silicon channel, gate metal or fixed charge, and the layer was put at the interface by hand. The potentials have no explicit long-range electrostatics. PET-MAD's energies favour large dipoles more than r²SCAN's do, so it probably exaggerates differences between layers. The slab's free faces can set its gap. The melt's height is fixed by an assumed volume for each oxide, which the added thickness mostly repeats.", "note": "This is one small glass. Its step scatters from glass to glass by 0.6 to 1.2 V, depending on the layer, so only the mean of many is a prediction. A state's shares are as the DFT code divides it among the atoms, and another division would give other shares.", "zero_of_the_shifts": "The blank only adds HfO₂ to HfO₂, which should shift nothing, yet its vacuum step lies 0.26 ± 0.05 V from that of the stack with no layer, for an unknown cause. So the zero of these shifts is unsure by about that much, and those from the blank were mostly more negative than the measured ones.", "threshold_shift_of_all_cells_V": {"mean": -0.721, "standard_error": 0.079, "cells": 128, "mean_from_the_stack_with_no_layer": -0.456}, "r2SCAN": {"vacuum_step_hafnia_less_silica_eV": -1.172, "slab_gap_eV": 4.425, "highest_filled_state_shares": {"O": 0.95, "Si": 0.0, "Hf": 0.04, "Ac": 0.0, "Sr": 0.0}, "lowest_empty_state_shares": {"O": 0.65, "Si": 0.06, "Hf": 0.1, "Ac": 0.16, "Sr": 0.03}, "threshold_shift_V": -0.509, "largest_force_left_eV_per_angstrom": 0.089, "dopants": {"Ac": {"effective_coordination_number": 5.52, "oxygen_bond_angstrom": 2.514, "share_of_its_oxygens_on_Si": 0.5, "share_of_its_oxygens_on_Hf": 0.54}, "Sr": {"effective_coordination_number": 5.75, "oxygen_bond_angstrom": 2.526, "share_of_its_oxygens_on_Si": 0.36, "share_of_its_oxygens_on_Hf": 0.64}}, "Si_O_Si_bridges": 42, "oxygens_on_one_Si": 12, "O_O_bonds": 0}, "structure_from_the_learned_potentials": {"cell_angstrom": [10.5, 10.5, 29.0], "elements": "O O Si O O Si O Si Si O O O Si O O O O O O O O O O Si O O O O O Si Si O Si Si O O O O Si O O O O Si Si O Si Si Si O O Si Si O Si O O O Si O O O Si O Si O O Si O O O Si O O Hf O O O Hf O Hf O O O O O O Hf O O Hf O O O O O Hf O Hf O Hf O Hf O Hf Hf O Hf Hf Hf O Hf O O Hf O O Hf O Hf O Hf O O O O O O O O Hf Hf O Hf O O O O Hf O Hf O O O Ac Sr O O O O O Ac Ac Ac Ac Sr O O O O Ac O O", "tags": "1011100100000111101111000110011001011110001000101000001011010010000110101212212112111221121111211222112222122221212121221122122111121112222112121111111111111111111", "positions_angstrom": [[6.668, 6.952, 10.826], [4.267, 9.809, 8.621], [1.537, 4.392, 13.311], [2.57, 7.694, 12.423], [1.856, 2.898, 13.835], [1.011, 0.326, 6.574], [6.202, 9.382, 6.701], [7.497, 9.222, 12.933], [4.406, 6.244, 7.042], [1.91, 1.123, 5.472], [3.037, 5.492, 7.433], [6.726, 3.792, 5.013], [10.164, 8.204, 6.461], [1.085, 6.43, 9.856], [5.554, 2.776, 13.07], [1.154, 4.462, 11.711], [7.916, 2.757, 11.706], [7.624, 4.59, 7.431], [2.227, 9.274, 10.336], [7.889, 9.168, 11.332], [8.262, 3.51, 16.961], [3.072, 1.174, 9.98], [8.337, 10.475, 7.691], [10.288, 6.881, 9.002], [7.386, 8.302, 8.74], [1.917, 4.013, 9.199], [7.379, 7.529, 13.324], [5.408, 3.419, 7.295], [9.9, 5.67, 7.996], [2.0, 9.185, 11.962], [6.483, 6.536, 12.358], [10.489, 1.35, 7.279], [3.357, 1.663, 5.999], [1.851, 5.103, 10.367], [8.288, 2.269, 6.359], [0.529, 5.243, 14.216], [3.321, 5.634, 10.894], [2.98, 5.262, 13.456], [7.801, 7.96, 10.237], [9.252, 4.658, 5.509], [2.946, 2.609, 7.28], [0.332, 9.541, 5.848], [2.708, 10.406, 12.772], [2.288, 4.052, 7.608], [7.985, 3.82, 6.041], [8.599, 2.178, 8.995], [7.433, 2.407, 10.12], [4.647, 9.438, 7.08], [2.792, 10.334, 9.175], [0.233, 6.815, 5.826], [1.908, 10.267, 7.798], [6.268, 4.406, 8.284], [8.918, 1.454, 7.597], [4.84, 5.424, 5.677], [7.89, 2.526, 15.686], [10.433, 8.205, 8.075], [0.476, 9.22, 12.501], [6.581, 3.777, 9.731], [7.622, 9.087, 7.354], [9.207, 7.166, 10.187], [4.16, 0.255, 6.227], [5.475, 5.844, 8.251], [7.014, 3.452, 12.903], [4.175, 7.852, 6.833], [10.364, 5.351, 6.464], [8.543, 8.26, 6.302], [1.026, 4.237, 6.607], [3.46, 6.364, 12.33], [4.954, 6.709, 12.812], [4.233, 2.712, 5.083], [6.484, 1.156, 10.187], [5.255, 3.833, 5.698], [0.377, 5.924, 18.235], [6.655, 0.7, 23.927], [6.836, 2.419, 19.94], [6.658, 4.199, 23.937], [1.404, 0.698, 23.927], [8.025, 0.862, 19.57], [2.699, 9.44, 23.558], [0.627, 9.168, 17.959], [7.037, 5.943, 19.94], [9.425, 2.447, 22.168], [3.976, 0.264, 16.386], [0.34, 2.732, 18.252], [5.537, 4.197, 20.324], [9.096, 7.699, 23.979], [6.703, 5.946, 21.975], [4.296, 4.144, 18.597], [8.097, 4.039, 19.88], [6.7, 9.449, 21.97], [1.722, 5.989, 19.842], [2.856, 0.686, 20.015], [2.882, 7.675, 20.101], [5.64, 7.664, 20.273], [6.704, 2.456, 21.973], [8.97, 7.354, 16.233], [9.641, 4.315, 18.581], [1.452, 5.944, 21.975], [2.702, 2.443, 23.561], [6.656, 7.7, 23.928], [7.079, 9.501, 19.787], [0.269, 4.268, 20.312], [7.951, 9.446, 23.554], [4.172, 9.442, 22.168], [0.038, 0.697, 22.454], [7.952, 2.445, 23.558], [5.561, 0.69, 20.342], [7.952, 5.946, 23.56], [2.7, 5.941, 23.563], [0.037, 7.696, 22.454], [3.845, 7.693, 23.985], [4.298, 0.708, 18.631], [3.85, 4.192, 23.987], [5.571, 2.409, 18.388], [5.286, 7.694, 22.457], [0.309, 7.727, 20.197], [4.174, 5.944, 22.174], [2.214, 9.601, 16.472], [1.403, 7.693, 23.93], [0.041, 4.197, 22.458], [0.374, 0.636, 20.178], [1.653, 9.38, 19.874], [9.096, 0.694, 23.979], [9.423, 9.448, 22.162], [5.722, 5.849, 18.425], [3.844, 0.688, 23.981], [1.454, 2.453, 21.974], [5.628, 9.529, 18.391], [2.79, 4.173, 20.001], [3.086, 2.42, 18.151], [4.438, 7.654, 18.614], [5.291, 4.196, 22.461], [3.169, 5.975, 18.267], [1.662, 2.42, 19.81], [1.059, 0.488, 15.785], [4.176, 2.446, 22.174], [1.45, 9.444, 21.971], [9.1, 4.194, 23.981], [5.286, 0.694, 22.455], [8.296, 5.922, 18.242], [9.479, 7.652, 18.299], [1.407, 4.196, 23.936], [9.123, 1.531, 15.44], [9.424, 5.946, 22.171], [0.193, 0.927, 13.669], [6.315, 9.668, 15.977], [6.962, 5.048, 12.629], [4.965, 7.529, 16.547], [1.726, 8.094, 15.366], [7.761, 3.528, 14.37], [8.698, 9.676, 13.889], [4.721, 0.868, 11.614], [10.15, 7.492, 14.189], [6.828, 5.82, 16.292], [9.706, 0.694, 17.721], [2.878, 6.071, 15.886], [3.119, 9.34, 18.305], [4.618, 4.332, 16.446], [6.095, 9.914, 13.243], [6.511, 1.704, 15.826], [4.185, 2.374, 15.262], [8.153, 7.707, 19.965], [8.246, 9.266, 18.007]]}, "structure_after_r2SCAN": {"cell_angstrom": [10.5, 10.5, 29.0], "elements": "O O Si O O Si O Si Si O O O Si O O O O O O O O O O Si O O O O O Si Si O Si Si O O O O Si O O O O Si Si O Si Si Si O O Si Si O Si O O O Si O O O Si O Si O O Si O O O Si O O Hf O O O Hf O Hf O O O O O O Hf O O Hf O O O O O Hf O Hf O Hf O Hf O Hf Hf O Hf Hf Hf O Hf O O Hf O O Hf O Hf O Hf O O O O O O O O Hf Hf O Hf O O O O Hf O Hf O O O Ac Sr O O O O O Ac Ac Ac Ac Sr O O O O Ac O O", "tags": "1011100100000111101111000110011001011110001000101000001011010010000110101212212112111221121111211222112222122221212121221122122111121112222112121111111111111111111", "positions_angstrom": [[6.697, 6.754, 10.694], [4.267, 9.809, 8.621], [1.635, 4.195, 13.189], [2.335, 7.412, 12.32], [1.959, 2.671, 13.566], [1.011, 0.326, 6.574], [6.202, 9.382, 6.701], [7.495, 8.999, 12.905], [4.406, 6.244, 7.042], [1.91, 1.123, 5.472], [3.037, 5.492, 7.433], [6.726, 3.792, 5.013], [10.164, 8.204, 6.461], [1.1, 6.412, 9.807], [5.472, 2.441, 12.885], [1.131, 4.438, 11.639], [7.88, 2.718, 11.655], [7.624, 4.59, 7.431], [2.333, 9.051, 10.234], [7.778, 9.061, 11.284], [8.236, 3.136, 16.806], [2.926, 1.06, 10.04], [8.337, 10.475, 7.691], [10.288, 6.881, 9.002], [7.386, 8.302, 8.74], [1.858, 3.956, 9.162], [7.357, 7.29, 13.193], [5.408, 3.419, 7.295], [9.9, 5.67, 7.996], [1.955, 8.955, 11.833], [6.371, 6.403, 12.219], [10.489, 1.35, 7.279], [3.357, 1.663, 5.999], [1.838, 5.066, 10.306], [8.288, 2.269, 6.359], [0.688, 4.972, 14.214], [3.34, 5.536, 10.757], [3.096, 5.056, 13.301], [7.778, 7.856, 10.203], [9.252, 4.658, 5.509], [2.946, 2.609, 7.28], [0.332, 9.541, 5.848], [2.707, 10.088, 12.708], [2.288, 4.052, 7.608], [7.985, 3.82, 6.041], [8.599, 2.178, 8.995], [7.392, 2.38, 10.079], [4.647, 9.438, 7.08], [2.759, 10.256, 9.175], [0.233, 6.815, 5.826], [1.908, 10.267, 7.798], [6.268, 4.406, 8.284], [8.918, 1.454, 7.597], [4.84, 5.424, 5.677], [7.842, 2.28, 15.456], [10.433, 8.205, 8.075], [0.395, 9.071, 12.194], [6.569, 3.768, 9.715], [7.622, 9.087, 7.354], [9.212, 7.119, 10.184], [4.16, 0.255, 6.227], [5.475, 5.844, 8.251], [6.834, 3.282, 12.797], [4.175, 7.852, 6.833], [10.364, 5.351, 6.464], [8.543, 8.26, 6.302], [1.026, 4.237, 6.607], [3.423, 6.238, 12.214], [4.862, 6.846, 12.567], [4.233, 2.712, 5.083], [6.469, 1.118, 10.062], [5.255, 3.833, 5.698], [0.395, 5.618, 17.915], [6.662, 0.392, 23.62], [6.843, 2.126, 19.623], [6.665, 3.892, 23.63], [1.411, 0.39, 23.621], [8.023, 0.57, 19.27], [2.706, 9.132, 23.252], [0.598, 8.88, 17.656], [7.05, 5.656, 19.636], [9.432, 2.14, 21.861], [3.981, -0.057, 16.17], [0.332, 2.438, 17.962], [5.536, 3.882, 20.038], [9.104, 7.392, 23.673], [6.71, 5.638, 21.669], [4.293, 3.846, 18.333], [8.096, 3.751, 19.61], [6.707, 9.142, 21.663], [1.702, 5.689, 19.552], [2.841, 0.387, 19.731], [2.862, 7.384, 19.84], [5.642, 7.357, 20.001], [6.711, 2.148, 21.667], [9.0, 7.058, 15.952], [9.629, 4.021, 18.281], [1.459, 5.636, 21.669], [2.709, 2.136, 23.254], [6.663, 7.393, 23.622], [7.094, 9.213, 19.489], [0.255, 3.98, 20.017], [7.958, 9.138, 23.247], [4.179, 9.134, 21.861], [0.045, 0.39, 22.147], [7.959, 2.138, 23.251], [5.563, 0.404, 20.052], [7.959, 5.639, 23.254], [2.708, 5.634, 23.256], [0.044, 7.389, 22.148], [3.852, 7.386, 23.679], [4.283, 0.401, 18.357], [3.857, 3.884, 23.681], [5.553, 2.102, 18.094], [5.293, 7.386, 22.151], [0.301, 7.415, 19.91], [4.181, 5.636, 21.868], [2.205, 9.308, 16.197], [1.411, 7.386, 23.624], [0.048, 3.889, 22.151], [0.361, 0.333, 19.884], [1.615, 9.081, 19.568], [9.104, 0.386, 23.672], [9.43, 9.14, 21.855], [5.71, 5.554, 18.164], [3.852, 0.381, 23.674], [1.461, 2.146, 21.668], [5.602, 9.219, 18.148], [2.773, 3.856, 19.727], [3.073, 2.121, 17.858], [4.416, 7.359, 18.357], [5.298, 3.888, 22.155], [3.163, 5.671, 18.054], [1.65, 2.116, 19.496], [1.073, 0.211, 15.517], [4.184, 2.138, 21.867], [1.457, 9.137, 21.665], [9.107, 3.887, 23.675], [5.293, 0.386, 22.149], [8.296, 5.624, 17.946], [9.462, 7.364, 17.946], [1.414, 3.889, 23.629], [9.145, 1.454, 15.039], [9.432, 5.639, 21.865], [0.227, 0.766, 13.363], [6.271, 9.373, 15.778], [6.547, 4.866, 12.561], [4.899, 7.244, 16.314], [1.735, 7.788, 15.128], [7.528, 3.433, 14.287], [8.732, 9.406, 13.815], [4.769, 0.471, 11.487], [10.202, 7.241, 13.909], [6.746, 5.552, 15.99], [9.674, 0.43, 17.342], [2.681, 5.712, 15.752], [3.086, 9.035, 18.046], [4.563, 4.073, 16.219], [6.094, 9.662, 13.245], [6.542, 1.354, 15.593], [4.116, 2.07, 15.093], [8.149, 7.419, 19.654], [8.217, 8.983, 17.697]]}, "run_times": ["melt and quench of 2 cells with the learned potential PET-MAD, 64 runs (163 atoms): 2,123 to 6,211 s each on 4 vCPUs (AMD EPYC, Intel Xeon).", "r²SCAN relaxation, 128 runs (163 atoms): 343 to 2,501 s each on 16 vCPUs (AMD EPYC, Intel Xeon).", "HSE06 single point, 4 runs (163 atoms): 776 to 2,224 s each on 16 vCPUs (AMD EPYC, Intel Xeon)."]}